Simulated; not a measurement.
{"formula": "MnP4", "space_group": "Cc", "property": "Seebeck coefficient against doping and temperature", "of": {"carriers": "holes"}, "method": {"name": "Boltzmann equation at a constant relaxation time, on r²SCAN's bands with spin–orbit coupling", "program": "The DFT code and BoltzTraP2 26.3.1", "known_error": "In our tests on 18 doped crystals with gaps under 1 eV in r²SCAN, it missed 76 measured coefficients by 24 μV/K in the median, and nine in ten by under 100. Our checks add no k-points between the lines that a note describes, so a value can occasionally be off by several times what they show, above all where many bands cross near an edge, as in a supercell."}, "notes": ["Each mass is that of one parabolic band with as many holes and the same conductivity or Seebeck coefficient. Those are of the holes alone, and count the undoped crystal's own among them.", "The values without an axis are for grains of all orientations side by side. In so low a symmetry the axes are the conductivity's principal ones, which are found anew at each doping and temperature.", "While one sign of carrier conducts, the coefficient depends on how the relaxation time changes with energy, and not on its length. The second set of values has scattering in proportion to the density of states, which in doped crystals missed measurements by more, nearly always falling short, and sometimes had the wrong sign.", "Doping only moves the Fermi level in the static crystal's bands, which is crude at 10²¹ per cm³. Phonon drag and polarons are left out, and whether the crystal can be so doped or so heated isn't calculated."], "caution": "Some of these results are doubtful; see the notes after them.", "values": {"net_doping_per_cm3": [1e+18, 1e+19, 1e+20, 1e+21], "seebeck_coefficient_microvolt_per_K": {"300 K": [558, 361, 176, 64], "600 K": [581, 474, 284, 137], "900 K": [180, 351, 361, 197]}, "seebeck_coefficient_with_scattering_by_density_of_states_microvolt_per_K": {"300 K": [503, 307, 123, -12], "600 K": [569, 394, 200, 36], "900 K": [353, 383, 264, 93]}, "seebeck_coefficient_by_axis_microvolt_per_K": {"best conducting": {"300 K": [560, 363, 178, 67], "600 K": [638, 480, 289, 144], "900 K": [393, 462, 371, 203]}, "second": {"300 K": [558, 361, 176, 55], "600 K": [577, 466, 275, 123], "900 K": [139, 332, 352, 189]}, "third": {"300 K": [551, 354, null, null], "600 K": [344, 470, 284, 145], "900 K": [-202, null, 342, 188]}}, "conductivity_over_relaxation_time_1e18_per_ohm_m_s": {"300 K": [0.019, 0.19, 1.8, 12], "600 K": [0.017, 0.14, 1.4, 10], "900 K": [0.14, 0.18, 1.0, 8.8]}, "conductivity_over_relaxation_time_by_axis_1e18_per_ohm_m_s": {"best conducting": {"300 K": [0.03, 0.3, 2.9, 20], "600 K": [0.026, 0.23, 2.2, 17], "900 K": [0.18, 0.27, 1.7, 15]}, "second": {"300 K": [0.021, 0.21, 2.0, 14], "600 K": [0.018, 0.15, 1.5, 11], "900 K": [0.15, 0.19, 1.1, 8.8]}, "third": {"300 K": [0.006, 0.06, null, 3.2], "600 K": [0.006, 0.043, 0.41, 3.1], "900 K": [0.085, 0.082, 0.32, 2.6]}}, "undoped_seebeck_coefficient_microvolt_per_K": {"600 K": 202, "900 K": 152}, "undoped_seebeck_coefficient_with_scattering_by_density_of_states_microvolt_per_K": {"600 K": 556, "900 K": 345}, "undoped_seebeck_coefficient_by_axis_microvolt_per_K": {"best conducting": {"600 K": 511, "900 K": 378}, "second": {"600 K": 175, "900 K": 106}, "third": {"600 K": -333, "900 K": -222}}, "undoped_conductivity_over_relaxation_time_1e18_per_ohm_m_s": {"600 K": 0.0077, "900 K": 0.13}, "undoped_conductivity_over_relaxation_time_by_axis_1e18_per_ohm_m_s": {"best conducting": {"600 K": 0.0097, "900 K": 0.17}, "second": {"600 K": 0.0084, "900 K": 0.14}, "third": {"600 K": 0.0052, "900 K": 0.087}}, "undoped_carriers_of_each_sign_per_cm3": {"600 K": 3.5e+17, "900 K": 8.2e+18}, "fermi_level_below_the_valence_band_top_eV": {"300 K": [-0.1, -0.04, 0.03, 0.17], "600 K": [-0.27, -0.15, -0.03, 0.13], "900 K": [-0.32, -0.28, -0.12, 0.08]}, "conductivity_mass_in_electron_masses": {"300 K": [1.5, 1.5, 1.6, 2.3], "600 K": [2.0, 2.0, 2.1, 2.8], "900 K": [2.7, 2.7, 2.7, 3.2]}, "seebeck_mass_in_electron_masses": {"300 K": [1.6, 1.7, 1.7, 2.2], "600 K": [2.0, 2.0, 2.1, 2.7], "900 K": [2.6, 2.6, 2.7, 3.1]}, "highest_power_factor_over_relaxation_time_1e10_W_per_m_K2_s": {"300 K": 5.8, "600 K": 19, "900 K": 34}, "doping_at_that_power_factor_per_cm3": {"300 K": 2e+20, "600 K": 1e+21, "900 K": 1e+21}, "seebeck_coefficient_at_that_power_factor_microvolt_per_K": {"300 K": 139, "600 K": 137, "900 K": 197}, "gap_of_these_bands_eV": 0.75}, "structure": {"cell": {"a": 5.096, "b": 10.503, "c": 10.859, "beta": 93.82}, "sites": [["Mn", "4a", 0, 0.1, 0], ["Mn", "4a", 0.2184, 0.2278, 0.2217], ["P", "4a", 0.0186, 0.1156, 0.7875], ["P", "4a", 0.0303, 0.4183, 0.7624], ["P", "4a", 0.1873, 0.4498, 0.9573], ["P", "4a", 0.1951, 0.2467, 0.4405], ["P", "4a", 0.2885, 0.0555, 0.5215], ["P", "4a", 0.3033, 0.2533, 0.021], ["P", "4a", 0.4135, 0.1199, 0.7113], ["P", "4a", 0.425, 0.4276, 0.6966]], "relaxed_in": "r²SCAN", "starting_structure": "a calculated one from the Materials Project"}, "ground_state": {"method": "r²SCAN", "program": "dft", "energy_above_hull_meV_per_atom": 0, "magnetic_order": "none"}, "notes_on_the_results": {"notes": ["The undoped crystal's own electrons and holes change the coefficient by 10 μV/K or more up to 10¹⁸ per cm³ at 600 K and up to 10¹⁹ at 900 K, and the second set's often at heavier doping and lower temperature too. Those values hang on the gap, and on giving electrons and holes the same relaxation time. r²SCAN usually makes a gap too narrow. HSE06 gives these bands a gap of 1.70 eV.", "The bands have a gap of 0.75 eV, against a gap of 0.76 eV without spin–orbit coupling.", "Within 0.3 eV of their top, the valence bands have maxima at Γ (one valley), at the zone-boundary point k = (0, 0, 0.5) (one valley, in one spin–orbit branch, 0.08 eV lower), at the zone-boundary point k = (0.5, 0.5, −0.5) (2 valleys, in one spin–orbit branch, 0.20 eV lower), at Γ (one valley, 0.25 eV lower) and further off at other points. Here k is in the reciprocal axes of the conventional cell. Valleys with a barrier of under 15 meV between them count as one. Where the coupling parts the spins, a valley that is named for a point may lie beside it. Where two bands cross, the interpolation can make the crossing look like a valley.", "The sums count the calculated bands' states within 1.2 eV of the band edges, with BoltzTraP2's limit on the Fermi function's argument (fd._FD_XMAX) set to 60. For the second set, our script finds the mean squared velocity at each energy in bins of 0.005 meV, on up to eight randomly shifted k-meshes.", "BoltzTraP2 interpolated the bands from 575 k-points that symmetry leaves distinct, and misses further points near the edges by about 1 meV. The crystal's lattice planes lie up to 10.8 Å apart, so each k-point near a band edge was put on a line of 12 across the zone, at right angles to those planes. As a check, the sums were repeated with lines of half as many, and with a Fourier series that is smoother from one line to the next, each time with other random shifts. That changes the given tables of Seebeck coefficients and conductivities by 5% or less, with a coefficient's size taken as at least 86 μV/K and at most 500. Any that it changes by over 5%, or doesn't give, is null, as is an axis's coefficient wherever its conductivity is. So is any mass or power factor that rests on one, or itself changes by over 10%, or whose best doping isn't settled.", "The undoped values hang on the gap, and the coefficient above all on the assumption that electrons and holes have the same relaxation time. At 300 K so few carriers cross the gap that they aren't given.", "The highest power factor is sought among the dopings of 10¹⁷ to 10²¹ per cm³ that give the coefficient the carriers' own sign, and leave the Fermi level within 0.5 eV of the gap. At 600 and 900 K it is still rising at one of those limits.", "The remaining notes are on the crystal's structure and ground state.", "At its size, the gap in r²SCAN is typically 20 to 40% too narrow, by our tests, and can be under half the real one."]}, "run_times": {"this_property": ["r²SCAN+SOC single point with band energies, 2 runs (20 atoms, 75 k-points): 47 s (bands at 47 k-points) and 2.3 min (bands at 205 k-points) on 16 vCPUs (AMD EPYC).", "r²SCAN+SOC single point with band energies, 2 runs (20 atoms, 75 k-points): 3.1 min (bands at 183 k-points) and 3.2 min (bands at 182 k-points) on 16 vCPUs (Intel Xeon).", "BoltzTraP2, band interpolation and Boltzmann transport, 3 runs (20 atoms, 36 bands): from 26 s (290 irreducible k-points) to 36 s (575 irreducible k-points) on 4 vCPUs (AMD EPYC), summing to 88 s.", "BoltzTraP2, band interpolation and search for valleys (20 atoms, 36 bands, 216 irreducible k-points): 2 s on 4 vCPUs (AMD EPYC).", "Together these used 2.6 vCPU-hours."]}}